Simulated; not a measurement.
{"formula": "LiCeUSe4", "space_group": "Imma", "property": "electric field gradients and quadrupole couplings", "method": {"name": "r²SCAN+rVV10", "program": "dft", "known_error": "In our tests on 74 crystals, none a known magnet or with a U, 83 quadrupole couplings lay typically 10% from the measured ones, but small ones can be far off, and in four salts with nearly degenerate d orbitals Fe's Mössbauer splittings were mostly 1.6 to 3 times too large."}, "notes": ["The gradients are for atoms at rest. Vzz is the tensor's principal value of largest size. A coupling is the size of eQVzz/h, for the isotope's tabulated quadrupole moment Q (Stone, IAEA, INDC(NDS)-0833, 2021). A site's number counts its element's sites in the structure's order.", "Spin–orbit coupling is left out, which can move the gradients at and beside Ce and U. In our tests it moved some heavy elements' by next to nothing, and Bi's in Bi₂Se₃ by over half.", "The remaining notes are on the crystal's structure and ground state.", "r²SCAN leaves the 4f electron of trivalent Ce at the Fermi level, which can make an insulator a metal. A partly filled 4f shell has several states in r²SCAN, and a calculation can end in one that is up to 0.1 eV per atom above the lowest.", "A partly filled 5f shell has several states in r²SCAN, and a calculation can end in one that is up to 0.1 eV per atom above the lowest, with another gap and another ranking of the magnetic orders.", "The ground state's moments on uranium are the spins alone, without the orbital moments that spin–orbit coupling brings. The real moments on uranium, and their order, may be quite different, or they may vanish.", "r²SCAN puts the filled 5f levels of uranium too high and the empty ones too low, so the real gap may be much wider than r²SCAN's.", "r²SCAN+rVV10 can choose the wrong magnetic order, or give one to a crystal that really has none."], "structure": {"cell": {"a": 8.382, "b": 8.454, "c": 11.847}, "sites": [["Li", "4e", 0, 0.25, 0.6203], ["Ce", "4a", 0, 0, 0], ["U", "4c", 0.25, 0.25, 0.25], ["Se", "8h", 0, 0.0185, 0.251], ["Se", "8i", 0.2465, 0.25, 0.0118]], "relaxed_in": "r²SCAN+rVV10", "starting_structure": "a calculated one from the Alexandria database"}, "values": {"sites": {"Li": {"Vzz_1e21_V_per_m2": -0.011, "asymmetry": 0.47, "Vzz_axis": "along a", "isotope": "7Li", "quadrupole_coupling_size_MHz": 0.01, "highest_NQR_line_MHz": 0.005}, "Ce": {"Vzz_1e21_V_per_m2": null}, "U": {"Vzz_1e21_V_per_m2": null}, "Se1": {"Vzz_1e21_V_per_m2": 2.34, "asymmetry": 0.06}, "Se2": {"Vzz_1e21_V_per_m2": -1.42, "asymmetry": 0.58}}}, "ground_state": {"method": "r²SCAN+rVV10", "program": "dft", "energy_above_hull_meV_per_atom": 92, "magnetic_order": "antiferromagnetic"}, "notes_on_the_results": {"notes": ["In 10²¹ V/m², Vzz comes out as −3.63 (asymmetry 0.74) at Ce and +4.52 (asymmetry 0.74) at U. That isn't given as a value, since the f shell may be partly filled, and this calculation can't be relied on for which of its orbitals are filled.", "The gradients are those of the magnetic state, whose order, uneven filling of the orbitals or slight distortion can give a site a gradient or an asymmetry that the structure's symmetry forbids. Where it makes a site's atoms differ, the largest is given. Vzz runs from +2.27 to +2.34 at Se1. An NQR line leaves out the hyperfine field of that order, which would split it."]}, "run_times": {"this_property": ["r²SCAN+rVV10 single point with electric field gradients (28 atoms, 108 k-points, spin-polarised): 18 min on 16 vCPUs (Intel Xeon)."]}}